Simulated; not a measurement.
{"formula": "TlBiS2", "space_group": "R-3m", "property": "point defect", "of": {"defect": "F on S's site"}, "method": {"name": "HSE06 supercell at one k-point, with the atoms held where r²SCAN+rVV10 left them after a search in PBEsol, and corrected for its size", "program": "VASP 6.6.1, with our DFT code for the band gap and the permittivities, and pydefect 0.10.1 for the correction"}, "notes": ["Charges from +1 to −1 were calculated, in a supercell of 48 atoms whose images lie 11.3 Å apart. There, at one mean-value k-point, away from Γ, VASP relaxed twelve defect structures with PBEsol, and then, with r²SCAN+rVV10, the best at each charge that the defect held. A relaxation stops, often at its first step in the second functional, once it is predicted to gain under 4 meV more in the first or 8 meV in the second, and that gain is counted. One that runs out of steps may have up to 50 meV left. The size correction (after Kumagai and Oba) uses a static permittivity of 63 to 101 by axis.", "Only the nearest neighbours are listed, so longer bonds may be left out.", "A shallow level's depth isn't the hybrid's own, since the model takes its mass and permittivity from the study in r²SCAN.", "The remaining notes are on the crystal's structure and ground state.", "The ground state's two gaps alone don't show whether spin–orbit coupling has inverted the bands.", "Without spin–orbit coupling, the gap in r²SCAN+rVV10 of a compound of Pb, Bi or Po can be far wider than the real one, as it is in PbTe and Bi₂Te₃.", "With spin–orbit coupling a gap in r²SCAN+rVV10 is usually too narrow, unless the bands are inverted, so it needn't be nearer the real one than the gap without."], "caution": "Some of these results are doubtful; see the notes after them.", "values": {"host_band_gap_eV": 0.83, "stable_charges": [1, 0], "transition_levels": [{"charges": "+1/0", "above_valence_band_eV": 0.83, "below_conduction_band_eV": 0.0, "kind": "shallow donor"}]}, "structure": {"cell": {"a": 4.095, "c": 22.098}, "sites": [["Tl", "3a", 0, 0, 0], ["Bi", "3b", 0, 0, 0.5], ["S", "6c", 0, 0, 0.2376]], "relaxed_in": "r²SCAN+rVV10", "starting_structure": "a measured one from the Crystallography Open Database"}, "ground_state": {"method": "r²SCAN+rVV10", "program": "our DFT code", "energy_above_hull_meV_per_atom": 0, "magnetic_order": "none"}, "notes_on_the_results": {"notes": ["VASP then ran HSE06 on three of the defect's structures and on the perfect cell, with the atoms held. Those are the states that were stable in r²SCAN or might become so, and the hybrid hasn't tested any other charge. The valence-band top is the perfect cell's highest level, moved by r²SCAN's step from its k-point to the true top, and the gap of 0.8 eV is HSE06's by our DFT code. These values leave out spin–orbit coupling, which narrows the ground state's gap by 0.52 eV.", "As the Fermi level rises through the gap, the defect's charge goes from +1 to 0. (+1/0) is shallow: no deeper state of its electron was found, and a hydrogen-like model with a calculated band mass of 0.2 free-electron masses binds it by under 0.01 eV. No negative state was found to be stable in the gap (though the crossing (+1/−1) lies only 0.24 eV inside the conduction band).", "Counting from the valence-band top, the study from r²SCAN+rVV10's energies, in the same gap, has (+1/0) shallow, under 0.01 eV from the conduction-band bottom by a hydrogen-like model.", "At a charge of +1, it has 3 Bi at 2.54 to 2.60 Å, where S had 3 Bi at 2.84 Å and 3 Tl at 3.17 Å (of which 3 Tl are now 3.54 to 3.59 Å away), and lies 0.6 Å off the site.", "In HSE06 some of the charge is in a band at a charge of 0, so that state is left out.", "These further numbers aren't settled. A state at a charge of 0 isn't counted, since some of the charge is in a band. If it is counted, then by HSE06's own states, at +1, 0 and −1, (+1/0) lies 0.47 eV inside the conduction band. The energy of so spread an electron depends on the cell. At its one k-point, the perfect crystal's lowest empty level lies 0.68 eV above the conduction-band bottom, and the electron gains up to 0.10 eV by exchange with itself."], "on_the_method": {"known_error": "Twenty donors' levels were 0.13 eV from measured ones on average, but the eight deeper than 0.1 eV were 0.3 off and the worst 1.2."}}, "run_times": {"this_property": ["Our DFT code, r²SCAN single point, 2 runs (4 atoms): 3 s (100 k-points) and 3 s (392 k-points) on 4 vCPUs (AMD EPYC).", "Our DFT code, r²SCAN single point with band energies, 2 runs (4 atoms, 256 k-points): 3 s (bands at 14 k-points) and 5 s (bands at 150 k-points) on 4 vCPUs (AMD EPYC).", "Our DFT code, HSE06 single point with band energies (4 atoms, 196 k-points, bands at 1 k-point): 44 s on 16 vCPUs (Intel Xeon).", "Our DFT code, r²SCAN single point with band energies (4 atoms, 196 k-points, bands at 4 k-points): 7 s on 4 vCPUs (Intel Xeon).", "Our DFT code, r²SCAN DFPT Γ-point phonons, permittivity and Born charges with their ground state (4 atoms, 392 k-points, further k-points of its own for the field's response): 30 s on 16 vCPUs (Intel Xeon).", "Our DFT code, r²SCAN DFPT Γ-point phonons with their ground state (4 atoms, 1,728 k-points): 38 s on 16 vCPUs (Intel Xeon).", "pydefect, finite-size charge corrections, 13 runs: 2 to 3 s each on 4 vCPUs, summing to 30 s.", "Its runs, timed or not, include those on the perfect crystal, and the semilocal search for the defect's structures."]}}